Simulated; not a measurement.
{"formula": "KLiTe", "space_group": "P4/nmm", "property": "relaxed structure and formation energy", "method": {"name": "r²SCAN+rVV10", "program": "dft", "known_error": "On compounds with a large volume per atom in our tests, it missed measured formation enthalpies by 0.06 eV per atom and volumes by 1.7% on average. Its competing phases and elements may have used any of our builds. Put on one zero, their energies agreed within 0.13 meV per atom in nine of ten, but about one magnetic run in fifty ended in another state."}, "notes": ["A learned potential took the relaxation's first steps, and DFT finished it. No distortion of lower symmetry was looked for, except any that an order of spins or orbitals brings, so the crystal may be unstable against one.", "The values with spin–orbit coupling rest on a further run, with no atom moved. All the others leave it out.", "The hull is built from a list of measured and predicted phases of these elements, in the same method. Most of those were relaxed by a learned potential and then loosely by DFT, which in a few left the potential's cell as it was.", "The formation energy is relative to bcc K, bcc Li and trigonal Te.", "The gap in r²SCAN+rVV10 is typically 20 to 30% too narrow, by our tests.", "With spin–orbit coupling a gap in r²SCAN+rVV10 is usually too narrow, so it needn't be nearer the real one than the gap without."], "caution": "Some of these results are doubtful; see the notes after them.", "values": {"formation_energy_eV_per_atom": -1.26, "energy_above_hull_meV_per_atom": 0, "cohesive_energy_eV_per_atom": 2.94, "band_gap_eV": 3.11, "gap_is_direct": true, "least_direct_gap_eV": 3.11, "density_g_per_cm3": 3.27, "volume_Å3_per_atom": 29.43, "magnetic_order": "none", "formation_energy_with_spin_orbit_eV_per_atom": -1.254, "band_gap_with_spin_orbit_eV": 2.86, "least_direct_gap_with_spin_orbit_eV": 2.86, "dimensions_of_bonding": 3, "is_polar": false, "nearest_neighbours_Å": {"Li–Te": 2.85, "K–Li": 3.51}, "neighbours": {"K": "4 Li at 3.51 Å, 5 Te at 3.55 Å and 4 K at 4.23 Å [1 more Te at 4.09 Å]", "Li": "4 Te at 2.85 Å, 4 Li at 3.40 Å and 4 K at 3.51 Å [LiTe₄ tetrahedron, angles 107 to 115°]", "Te": "4 Li at 2.85 Å and 5 K at 3.55 Å"}, "lowest_mixture_of_other_formulas": [{"formula": "K2Te", "space_group": "Fm-3m", "share_of_atoms": 0.5, "formation_energy_eV_per_atom": -1.205, "structure_is_from": "the Materials Project"}, {"formula": "Li2Te", "space_group": "Fm-3m", "share_of_atoms": 0.5, "formation_energy_eV_per_atom": -1.178, "structure_is_from": "the Materials Project"}], "energy_above_that_mixture_meV_per_atom": -69}, "measured": ["Measured at an unlisted temperature: a = 4.839 Å and c = 7.717 Å (Zeitschrift für Naturforschung B 44, 1602, 1989; COD 7222983). The relaxed volume is 2.2% smaller. In the measured cell, the relaxed fractional coordinates put every atom within 0.05 Å of its measured place.", "Measured: volume 30.12 Å³/atom (diffraction)."], "structure": {"origin_choice": 2, "cell": {"a": 4.806, "c": 7.647}, "sites": [["K", "2c", 0.25, 0.25, 0.3355], ["Li", "2a", 0.75, 0.25, 0], ["Te", "2c", 0.25, 0.25, 0.7999]], "relaxed_in": "r²SCAN+rVV10", "before_relaxation": {"source": "a measured one from the Crystallography Open Database", "space_group": "P4/nmm", "origin_choice": 2, "cell": {"a": 4.839, "c": 7.717}, "sites": [["K", "2c", 0.25, 0.25, 0.33], ["Li", "2a", 0.75, 0.25, 0], ["Te", "2c", 0.25, 0.25, 0.7944]]}}, "notes_on_the_results": {"notes": ["Through its 4 Te, Li shares edges with 4 Li, and corners with 4 Li (Li–Te–Li 115°). That count leaves out K.", "Learned potentials relaxed some other structures of this formula and put them higher, and DFT didn't calculate them, so one may still be lower. The nearest is in space group Pnma, and is estimated to lie about 30 meV per atom higher.", "The relaxed crystal is itself among the listed phases, one from the Materials Project, and the Materials Project or the COD lists a sample in its space group.", "No moments survive from a start with parallel spins.", "The band gap is direct, at Γ."]}, "run_times": {"relaxation_and_ground_state": ["r²SCAN+rVV10 single point, 3 runs (6 atoms): from 6 s (36 k-points) to 8 s (216 k-points) on 4 vCPUs (Intel Xeon), summing to 21 s.", "r²SCAN+rVV10 relaxation (6 atoms, 75 k-points, 5 steps): 8 s on 4 vCPUs (Intel Xeon).", "r²SCAN+rVV10 single point with band energies, 2 runs (6 atoms, 75 k-points): 8 s (bands at 11 k-points) and 9 s (bands at 58 k-points) on 4 vCPUs (Intel Xeon).", "r²SCAN+rVV10+SOC single point with band energies (6 atoms, 36 k-points, bands at 10 k-points): 6 s on 4 vCPUs (Intel Xeon).", "r²SCAN+rVV10+SOC single point with band energies (6 atoms, 36 k-points, with a search for the band edges over many further k-points): 5 s on 16 vCPUs (Intel Xeon).", "Together these used 4.8 vCPU-minutes."]}}